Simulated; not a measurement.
{"formula": "Na2V3F8", "space_group": "C2/m", "property": "band gap", "method": {"name": "HSE06, without phonons or spin–orbit coupling", "program": "dft", "known_error": "In our tests on 44 magnetic insulators of 3d metals, HSE06 missed the measured gap, mostly an edge of absorption, by 0.7 eV on average, and was usually too wide."}, "notes": ["Whether the gap is direct is judged in the zone of the magnetic cell, which is twice as large as the crystal's primitive cell and folds its bands.", "Excitations within a partly filled d shell can absorb light far below this gap.", "The remaining notes are on the crystal's structure and ground state.", "r²SCAN+U can choose the wrong magnetic order, or give one to a crystal that really has none."], "values": {"band_gap_eV": 3.49, "gap_type": "indirect, but nearly direct", "least_direct_gap_eV": 3.5, "sizes_of_the_largest_moments_within_atomic_spheres_μB": {"V": 2.27}}, "structure": {"cell": {"a": 11.192, "b": 6.308, "c": 5.275, "beta": 109.32}, "sites": [["Na", "4i", 0.2777, 0, 0.8508], ["V", "2a", 0, 0, 0], ["V", "4h", 0, 0.2587, 0.5], ["F", "4i", 0.1026, 0, 0.4162], ["F", "4i", 0.3936, 0, 0.577], ["F", "8j", 0.1131, 0.2247, 0.8999]], "relaxed_in": "r²SCAN+U (U = 1 eV on V)", "starting_structure": "a calculated one from the Alexandria database"}, "ground_state": {"method": "r²SCAN+U", "program": "dft", "energy_above_hull_meV_per_atom": 33, "band_gap_eV": 2.51, "magnetic_order": "antiferromagnetic"}, "run_times": {"this_property": ["HSE06 single point with band energies (26 atoms, 24 k-points, bands at 4 k-points, spin-polarised): 67 s on 16 vCPUs (Intel Xeon)."]}}